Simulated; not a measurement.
{"step": "CH4* → CH3* + H*", "covered_by": "CH3*, 6 in the cell, or 6.0 a nm²", "face": "Rh(111)", "about": "Part of a network of reactions for the thermal atomic layer deposition of Rh on itself. The slab was cut from the crystal at rev-vdW-DF2's lattice (a = 3.811 Å), and is 6.6 Å thick, with its lowest 50% of atoms held. In rev-vdW-DF2's tests of this slab with Cl, CO and an adatom, a finer k-mesh than the energies' moved an energy of adsorption by up to 0.01 eV (0.6%), a wider cell (where the site was the same) by 0.04 eV (2.1%), and more held layers by 0.06 eV (3.0%), where the percentages are of those energies' mean size. The clean slab has no moment in rev-vdW-DF2, but r²SCAN+rVV10 has a magnetic state that is 3 meV an atom lower, which isn't used.", "method": "Plane-wave PAW DFT in our DFT code. rev-vdW-DF2 made the structures and vibrations, from starts that learned potentials proposed, and r²SCAN+rVV10, optB88-vdW and RPBE are single points on those structures. optB88-vdW is close kin to rev-vdW-DF2, so their agreement shows little. RPBE has no dispersion, so it binds large fragments too weakly, to the slab and to each other. A star marks what is adsorbed. Energies are electronic, with no zero-point energy unless they say so. PET-MAD ran with D3 dispersion. The slab is Rh64, with its lowest 32 atoms held, in a cell of 1.01 nm² by 25 Å, with a dipole correction. Its k-mesh is 2×2 shifted for structures and 3×3 shifted for energies, which are extrapolated from a Gaussian smearing of 0.2 eV. Each energy had a search for lower electronic states. rev-vdW-DF2's also tested for a magnet, and the other methods have spin only where it found one. In a bond or a structure the slab's atoms are marked (s) and the layer's (l), and z is from the slab's highest atom under the layer alone. Atoms count as bonded within 1.22 times the sum of their covalent radii plus 0.1 Å, and hollows of different stacking aren't told apart. Wavenumbers are with the slab held still, so by the reduced mass the stretch of a bond to one of its atoms is too low, by up to about half where that atom is much the lighter. The layer is held still too, so the stretch of a heavy atom's bond to one of its light atoms can be several times too low. The layer's copies are spectators, and whatever the equation names is added to them. Every structure has that same count, which stay whole on the slab but are arranged anew, and its energy is taken against the layer alone, as its own search arranged it, which needn't be the lowest way. What is added can squeeze the spectators into the rest of a small cell, which can cost more than on a wide face at this coverage. Only a metal atom that is added, bare or in a complex, may bond to spectators, and not if one of its ligands is their like. Any other bond to one counts as another species, and so as another step. Whether such a layer would form, or last at a process's temperature, isn't tested here. Each reactant and product is at its lowest found, in a cell of its own with the whole layer.", "the_layer_alone_in_rev-vdW-DF2": {"copies_by_their_bonds": {"C to 1 Rh": 3, "C to 3 Rh": 3}}, "search": "The learned potential PET-MAD began 18 scans and 40 guesses with the bonds half made, tried tops in 64 further arrangements of the spectators, and refined the lowest. DFT tried 3 of its lowest paths, and a lower one may exist. Moves between sites, of the spectators too, are taken to be faster than the step.", "known_errors": ["Against 15 barriers of small molecules on Ru, Rh, Ir and NiAl, derived from measurements (three are those of functionals that match molecular beams, one of them RPBE), the mean absolute error was 0.41 eV (46% of the mean size) in rev-vdW-DF2, 0.50 (55%) in r²SCAN+rVV10, 0.35 (39%) in optB88-vdW and 0.16 (18%) in RPBE. On average rev-vdW-DF2 put the 7 from the gas 0.56 eV (77%) too low, the 5 splittings on the surface 0.29 eV (31%) too low and the 3 recombinations 0.28 eV (22%) too high. In rev-vdW-DF2, 29 differences between them of over 0.2 eV (0.87 on average) were 58% off, and 86% had the right sign. So rev-vdW-DF2 missed our pass mark (0.2 eV and 25%, with differences under 50% off and 85% right in sign). RPBE met it. Trends between faces are barely tested. No measured case had a halogen, a precursor or a large ligand, or was on Mo or a silicide.", "That check is of clean faces. Among spectators only two values were checked, water's binding among O on Ru and CO's barrier to burning among O on Rh (with 0.44 of a layer, against the measured 0.5), and the mean absolute error was 0.18 eV (20% of the mean size) in rev-vdW-DF2, 0.33 (37%) in r²SCAN+rVV10, 0.18 (21%) in optB88-vdW and 0.27 (30%) in RPBE. These are too few for a pass.", "A lower arrangement may exist. A fragment that is no step's reactant has seldom had such a start.", "Of 161 random states and tops on covered faces, a search twice as long from another seed found one lower by over 0.1 eV for 29 (18%), by 1.12 eV at most, and only a higher one for 25. It found one for 1 of the 2 that had none.", "In 14 random cases with no spin in the narrower cells, VASP's r²SCAN+rVV10 gave the saddles' heights over their two ends within 0.008 eV of this program's on average (1.0% of their mean size), and 0.04 eV at worst."], "outcome": "The top is a saddle that was converged on DFT's forces, with a negative curvature along its mode. DFT relaxations from its two sides gave the structures before and after it. Those could stop at 0.05 eV/Å, so either may be a shelf and no true minimum.", "top_above_the_reactants_eV": {"covered": {"rev-vdW-DF2": 0.8, "r²SCAN+rVV10": 0.85, "optB88-vdW": 0.69, "RPBE": 0.89, "range": "0.20 eV, 25% of their mean size (0.16 eV without RPBE)"}, "clean": {"rev-vdW-DF2": 0.62, "r²SCAN+rVV10": 0.58, "optB88-vdW": 0.72, "RPBE": 0.92}}, "top_above_the_free_molecule_eV": {"covered": {"rev-vdW-DF2": 0.64, "r²SCAN+rVV10": 0.64, "optB88-vdW": 0.46, "RPBE": 1.1, "range": "0.64 eV, 90% of their mean size (0.18 eV without RPBE)", "signs": "agree"}, "clean": {"rev-vdW-DF2": 0.47, "r²SCAN+rVV10": 0.37, "optB88-vdW": 0.53, "RPBE": 1.03}}, "top_above_the_products_eV": {"covered": {"rev-vdW-DF2": 0.62, "r²SCAN+rVV10": 0.78, "optB88-vdW": 0.43, "RPBE": 0.28, "range": "0.50 eV, 95% of their mean size (0.35 eV without RPBE)"}, "clean": {"rev-vdW-DF2": 0.67, "r²SCAN+rVV10": 0.79, "optB88-vdW": 0.57, "RPBE": 0.44}}, "reaction_energy_eV": {"covered": {"rev-vdW-DF2": 0.19, "r²SCAN+rVV10": 0.08, "optB88-vdW": 0.26, "RPBE": 0.61, "range": "0.53 eV, 186% of their mean size (0.18 eV without RPBE)", "signs": "agree"}, "clean": {"rev-vdW-DF2": -0.05, "r²SCAN+rVV10": -0.22, "optB88-vdW": 0.15, "RPBE": 0.47}}, "rise_of_the_top_from_the_clean_face_eV": {"rev-vdW-DF2": 0.16, "r²SCAN+rVV10": 0.27, "optB88-vdW": -0.07, "RPBE": 0.07, "range": "0.34 eV, 239% of their mean size (0.34 eV without RPBE)", "signs": "differ"}, "rates": {"about": "By transition-state theory, at kT/h over the highest in free energy of the top and the two sides, with no tunnelling, diffusion or count of equivalent paths. Where two fragments meet, a constant is per site, and is to be multiplied by both coverages. The adsorbate's atoms vibrate harmonically on a rigid slab, with imaginary modes and those under 50 cm⁻¹ raised to that, which understates the entropy of what is loosely bound. They leave out the layer's own vibrations and the entropy of its arrangements.", "°C": [200, 300, 400], "forward": {"rev-vdW-DF2_zero_point_change_to_the_top_eV": -0.12, "rev-vdW-DF2_prefactor_over_the_top_at_300_°C_per_s": "2.2e+10", "log10_rate_constant_per_s": {"rev-vdW-DF2": [3.1, 4.3, 5.2], "r²SCAN+rVV10": [2.5, 3.9, 4.8], "optB88-vdW": [4.3, 5.3, 6.1], "RPBE": [2.2, 3.6, 4.6], "range": [2.1, 1.7, 1.5], "range_without_RPBE": [1.8, 1.4, 1.3]}}, "backward": {"rev-vdW-DF2_zero_point_change_to_the_top_eV": 0.03, "rev-vdW-DF2_prefactor_over_the_top_at_300_°C_per_s": "3.9e+13", "log10_rate_constant_per_s": {"rev-vdW-DF2": [6.6, 7.9, 8.8], "r²SCAN+rVV10": [4.9, 6.5, 7.6], "optB88-vdW": [8.6, 9.6, 10.2], "RPBE": [10.2, 10.8, 11.3], "range": [5.3, 4.3, 3.7], "range_without_RPBE": [3.7, 3.1, 2.6]}}, "from_the_gas": {"about": "Of an ideal gas that is trapped at every collision, and then either leaves or takes this step, on 15 sites a nm². It assumes a free way to where the path begins, which may be a ready hole in the layer, so the real chance may be orders of magnitude lower.", "collisions_per_site_and_s_at_10_Pa": [20000.0, 18000.0, 17000.0], "log10_chance_per_collision_if_the_way_in_is_free": {"rev-vdW-DF2": [-7.8, -6.7, -5.9], "r²SCAN+rVV10": [-7.9, -6.8, -5.9], "optB88-vdW": [-6.0, -5.2, -4.6], "RPBE": [-12.8, -10.8, -9.4], "range": [6.8, 5.6, 4.8], "range_without_RPBE": [1.9, 1.6, 1.3]}}}, "in_rev-vdW-DF2": {"apart": {"CH4*": "it lies clear of the slab", "CH3*": "C to 3 Rh", "H*": "H to 3 Rh"}, "along_the_path": {"before": {"eV_against_the_top_on_the_structures_mesh": -0.75, "parting_C1–H2_Å": 1.1, "bonded": "no bond to the slab"}, "top": {"eV_against_the_top_on_the_structures_mesh": 0.0, "parting_C1–H2_Å": 1.51, "bonded": "C to 1 Rh; H to 1 Rh"}, "after": {"eV_against_the_top_on_the_structures_mesh": -0.46, "parting_C1–H2_Å": 2.45, "bonded": "C to 1 Rh; H to 3 Rh"}}, "at_the_top": {"bonds_to_the_slab_Å": {"C1–Rh(s)": [2.23], "H2–Rh(s)": [1.66]}, "own_bonds_Å": {"C1–H3": 1.1, "C1–H4": 1.1, "C1–H5": 1.1}, "bader_charge_e": -0.05, "bader_charges_e": {"C1": -0.16, "H2": 0.02, "H3": 0.05, "H4": 0.02, "H5": 0.02}, "work_function_eV": {"the_layer_alone": 4.39, "with_it": 4.56}, "wavenumbers_cm-1": "897i 124 145 173 203 407 768 851 1165 1391 1395 1678 2942 3028 3046", "to_the_nearest_spectators_Å": ["H4–H(l) 2.38", "H5–H(l) 2.46", "H4–H(l) 2.58"], "structure_Å": "C1 0.00 0.00 2.23; H2 -0.62 0.89 1.17; H3 0.42 -1.01 2.32; H4 -0.93 0.06 2.81; H5 0.72 0.74 2.59; Rh(s) -0.13 -0.19 0.01; H(l) -1.81 -2.13 2.54; H(l) 2.50 2.42 2.29; H(l) -3.32 -0.42 1.97"}}, "notes": ["In RPBE the reactant lies above the free molecule at this structure, so barriers and rates from that state mean little there."], "run_times": ["a search for a fragment's layers with the learned potential PET-MAD (120 atoms): 3,478 s on 16 vCPUs (AMD EPYC).", "anneals by molecular dynamics, and relaxations with a learned potential, and not DFT (88 atoms): 118 s on one shared H100.", "relaxations with a learned potential, and not DFT (88 atoms): 1 s on one shared H100.", "rev-vdW-DF2 relaxation of a slab in our DFT code, 5 runs (88 atoms): 44 to 248 s each on 16 vCPUs (AMD EPYC).", "rev-vdW-DF2 single point on a slab in our DFT code, with a search for lower electronic states, 4 runs (88 to 93 atoms): 37 to 587 s each on 16 vCPUs (AMD EPYC, Intel Xeon).", "a search for a fragment's poses with the learned potential PET-MAD (69 atoms): 52 s on 16 vCPUs (AMD EPYC).", "a search for a step's saddles with the learned potential PET-MAD, 2 runs (69 to 93 atoms): 253 to 1,308 s each on 16 vCPUs (AMD EPYC, Intel Xeon).", "a search for a fragment's poses among spectators with the learned potential PET-MAD (93 atoms): 481 s on 16 vCPUs (AMD EPYC).", "rev-vdW-DF2 search for a saddle and its ends in our DFT code, with the learned potential PET-MAD choosing the steps (93 atoms): 896 s on 16 vCPUs (AMD EPYC).", "r²SCAN+rVV10 single point on a slab in our DFT code, with a search for lower electronic states, 2 runs (88 to 93 atoms): 137 to 296 s each on 16 vCPUs (Intel Xeon).", "optB88-vdW single point on a slab in our DFT code, with a search for lower electronic states, 2 runs (88 to 93 atoms): 85 to 233 s each on 16 vCPUs (Intel Xeon).", "RPBE single point on a slab in our DFT code, with a search for lower electronic states, 2 runs (88 to 93 atoms): 52 to 135 s each on 16 vCPUs (Intel Xeon).", "rev-vdW-DF2 force constants of an adsorbate by finite differences in our DFT code (93 atoms): 499 s on 16 vCPUs (AMD EPYC)."]}